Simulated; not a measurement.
{"formula": "LaCu2", "space_group": "P6/mmm", "property": "relaxed structure and ground state", "method": {"name": "BLYP", "program": "dft", "in_general": "The crystal is relaxed with density functional theory in a plane-wave PAW code, using BLYP, a GGA functional, with spin. DFT starts from a learned potential's guess (PET-MAD or PET-OMat) where that lies near the starting structure, and from the starting structure too where the guess goes far. A few collinear magnetic orders are tried wherever a moment survives, and the relaxation keeps the starting symmetry unless such an order lowers it. All this is at 0 K, for perfectly ordered crystals, without zero-point energy, spin–orbit coupling, a Hubbard U or long-range dispersion forces."}, "structure": {"cell": {"a": 4.401, "c": 3.984}, "sites": [["La", "1a", 0, 0, 0], ["Cu", "2d", "1/3", "2/3", 0.5]], "relaxed_in": "BLYP", "starting_structure": "a measured one from the Crystallography Open Database", "before_relaxation": {"space_group": "P6/mmm", "cell": {"a": 4.345, "c": 3.819}, "sites": [["La", "1a", 0, 0, 0], ["Cu", "2d", "1/3", "2/3", 0.5]]}}, "values": {"volume_Å3_per_atom": 22.27, "density_g_per_cm3": 6.61, "formation_energy_eV_per_atom": -0.363, "band_gap_eV": 0.0, "magnetic_order": "none"}, "measured": ["Measured at an unlisted temperature: a = 4.345 Å and c = 3.819 Å (Cirafici and Palenzona, Journal of the Less-Common Metals 53, 199, 1977; COD 1524225). The relaxed volume is 7.0% larger."], "notes_on_the_results": {"notes": ["Relaxed LaCu₂: space group P6/mmm, 3 atoms in the primitive cell, 22.27 Å³ per atom, 6.61 g/cm³", "Neighbours: La has 12 Cu at 3.23 Å and 2 La at 3.98 Å. Cu has 3 Cu at 2.54 Å and 6 La at 3.23 Å.", "Formation energy: −0.363 eV per atom, from double hcp La (space group P6_3/mmc) and fcc Cu (space group Fm-3m).", "Magnetism: no moments. No lower state came from starting with parallel or opposed spins.", "Band gap (BLYP): none, so it is a metal. The density of states at the Fermi level, averaged over about 0.1 eV, is 0.68 per eV per atom."]}, "run_times": {"this_calculation": ["BLYP single point, 10 runs: from 3 s (3 atoms, 768 k-points, light settings) to 34 s (6 atoms, 384 k-points, spin-polarised, light settings) on 4 vCPUs (Intel Xeon), summing to 2.1 min.", "BLYP relaxation, 2 runs (3 atoms, 5 steps): 27 s (810 k-points) and 42 s (3,825 k-points) on 4 vCPUs (Intel Xeon).", "BLYP single point with band energies (3 atoms, 810 k-points, bands at 263 k-points): 7 s on 4 vCPUs (Intel Xeon).", "Together these used 13 vCPU-minutes."]}}